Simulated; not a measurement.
{"material": "amorphous SiO₂/largely crystalline HfO₂ with an oxide layer of 75% Dy and 25% Y", "family": "dipole layers between amorphous silica and largely crystalline hafnia", "design": {"dopant": "Y", "codopant": "Dy", "share": 75}, "added_cations_1e14_per_cm2": {"Dy": 5.44, "Y": 1.81}, "method": "Learned potentials made this structure. NEP89 quenched the two films, and PET-MAD relaxed them, and then, with every mass set to 25 u, melted the middle of the stack at 5000 K, held it at 3200 K for 4.5 ps, cooled it to 1400 K in 9 ps and then to 100 K, and relaxed it. r²SCAN in our DFT code at 500 eV (PAW, Γ point, dipole correction) then relaxed it for up to 12 steps, towards 0.12 eV/Å. Atoms tagged 0 stayed where the potentials put them, and those tagged 2 moved as one body. The undoped stacks' and crystalline oxides' values were calculated beforehand in our DFT code, with the same PAW files. A threshold shift is the vacuum step of a blank, which is the same stack with a layer of HfO₂, less this stack's. The learned potential is poor for open 4f shells, so it melted Y in place of Dy, and only the DFT relaxation tells the two apart. There Dy is trivalent, with its 4f electrons held in the core, so their levels are left out of the gap.", "check_against_measurements": "This method missed its check: for six elements, differences between mean shifts were 0.32 V off, where 0.25 was allowed and predicting no change gives 0.44. That supports a large change's direction, and not its size. The other quantities are unchecked. Measured with Dy alone, in other stacks: about −0.25 V from a 1 nm cap, of which an unknown share reached the interface (Van Elshocht et al., Journal of Vacuum Science and Technology B 27, 209, 2009). Measured with Y alone, in other stacks: −0.14 V for 0.1 nm of its oxide, and −0.22 V for 0.7 nm (Zheng et al., IEEE Transactions on Electron Devices, 2022).", "limits": "There is no silicon channel, gate metal or fixed charge, and the layer was put at the interface by hand. The potentials have no explicit long-range electrostatics. PET-MAD's energies favour large dipoles more than r²SCAN's do, so it probably exaggerates differences between layers. The slab's free faces can set its gap. The melt's height is fixed by an assumed volume for each oxide, which the added thickness mostly repeats.", "note": "This is one small glass. Its step scatters from glass to glass by 0.6 to 1.2 V, depending on the layer, so only the mean of many is a prediction. A state's shares are as our DFT code divides it among the atoms, and another division would give other shares.", "caution": "Some of these results are doubtful; see the notes after them.", "zero_of_the_shifts": "The blank only adds HfO₂ to HfO₂, which should shift nothing, yet its vacuum step lies 0.26 ± 0.05 V from that of the stack with no layer, for an unknown cause. So the zero of these shifts is unsure by about that much, and those from the blank were mostly more negative than the measured ones.", "threshold_shift_of_all_cells_V": {"mean": -0.321, "standard_error": 0.068, "cells": 128, "mean_from_the_stack_with_no_layer": -0.056}, "r2SCAN": {"vacuum_step_hafnia_less_silica_eV": -0.08, "slab_gap_eV": 3.851, "highest_filled_state_shares": {"O": 0.94, "Si": 0.0, "Hf": 0.04, "Dy": 0.01, "Y": 0.0}, "lowest_empty_state_shares": {"O": 0.65, "Si": 0.31, "Hf": 0.0, "Dy": 0.03, "Y": 0.0}, "threshold_shift_V": -1.47, "largest_force_left_eV_per_angstrom": 0.11, "dopants": {"Dy": {"effective_coordination_number": 4.93, "oxygen_bond_angstrom": 2.241, "share_of_its_oxygens_on_Si": 0.6, "share_of_its_oxygens_on_Hf": 0.44}, "Y": {"effective_coordination_number": 4.4, "oxygen_bond_angstrom": 2.202, "share_of_its_oxygens_on_Si": 0.44, "share_of_its_oxygens_on_Hf": 0.56}}, "Si_O_Si_bridges": 40, "oxygens_on_one_Si": 16, "O_O_bonds": 0}, "structure_from_the_learned_potentials": {"cell_angstrom": [10.5, 10.5, 29.0], "elements": "O O Si O O O O O O O Si O O O Si Si O O Si Si O O Si Si O O Si O Si Si O Si Si Si Si Si O Si Si O Si O Si O O O O O Si O O O O O O Si O O O O O O O Si O O Si O O O O O Hf O O Hf O O O O O Hf Hf Hf O Hf O O O O Hf O O O Hf O O Hf Hf O O O O O O O Hf O O O Hf Hf Hf O O O O O O O O Hf O O O Hf Hf Hf O Hf O Hf O O Hf O O O O Hf Hf Hf O O O Dy O O O Y Dy Dy O O O O Dy Y O O O Dy O Dy", "tags": "01011101001011010000100101111100011100000000010100001111011111011111100021121221221111222221221111221121121221112112212122112112122221121122122111111111111111111111", "positions_angstrom": [[8.918, 8.432, 8.37], [2.784, 0.546, 12.002], [9.775, 1.052, 7.137], [7.557, 10.024, 10.129], [8.947, 10.124, 13.291], [5.296, 0.62, 10.96], [4.837, 8.443, 7.968], [9.545, 7.506, 13.48], [6.283, 1.078, 8.584], [0.777, 1.049, 6.549], [2.997, 7.882, 16.297], [5.702, 6.305, 5.54], [1.947, 1.76, 9.224], [5.051, 6.718, 10.005], [7.134, 6.383, 6.412], [1.214, 0.384, 12.435], [3.78, 4.45, 5.285], [2.109, 9.531, 5.424], [1.842, 8.138, 6.266], [5.511, 2.351, 7.939], [4.305, 7.672, 15.324], [2.535, 3.349, 7.239], [4.111, 5.93, 5.936], [7.892, 3.817, 10.388], [6.579, 3.515, 7.716], [9.564, 8.649, 10.976], [0.442, 1.707, 9.815], [1.152, 4.681, 11.967], [9.727, 8.89, 12.673], [8.312, 8.617, 9.91], [4.159, 5.885, 7.56], [8.142, 3.76, 7.438], [2.794, 3.078, 8.808], [3.71, 2.775, 15.736], [2.622, 5.116, 11.284], [10.465, 4.657, 10.859], [8.94, 2.442, 6.837], [2.239, 0.499, 6.122], [9.228, 8.556, 6.78], [8.087, 7.658, 6.01], [5.133, 6.892, 8.403], [8.111, 5.044, 6.413], [3.501, 2.99, 5.974], [4.367, 2.756, 9.007], [4.866, 2.257, 6.464], [0.34, 0.819, 11.13], [2.849, 6.98, 5.617], [6.614, 4.769, 10.515], [3.508, 9.333, 8.298], [3.264, 0.193, 7.404], [6.653, 6.576, 7.954], [2.259, 8.384, 7.835], [7.468, 7.357, 10.391], [3.83, 4.797, 12.252], [2.525, 6.715, 11.042], [4.028, 10.172, 11.379], [0.204, 7.961, 6.322], [2.572, 4.34, 9.804], [7.47, 2.24, 10.604], [6.373, 6.38, 12.575], [1.845, 6.748, 16.052], [4.432, 9.212, 12.575], [8.663, 4.085, 8.949], [6.67, 0.874, 10.145], [3.368, 9.535, 9.916], [0.007, 6.016, 10.008], [6.342, 6.319, 10.961], [0.098, 3.228, 10.091], [8.784, 9.748, 16.2], [9.102, 10.183, 6.528], [2.8, 1.732, 5.192], [9.939, 0.973, 8.757], [10.416, 7.924, 23.382], [3.439, 7.993, 17.88], [9.984, 1.98, 19.112], [6.915, 2.676, 23.384], [1.779, 5.157, 20.237], [1.668, 3.969, 23.756], [3.416, 1.201, 21.994], [4.9, 7.893, 19.959], [10.414, 9.176, 21.798], [3.416, 2.675, 23.382], [5.503, 0.971, 17.93], [10.442, 8.718, 19.711], [0.158, 9.931, 18.113], [8.67, 6.259, 18.203], [8.666, 1.53, 23.808], [3.416, 6.452, 21.996], [6.917, 6.451, 21.996], [8.664, 9.219, 23.756], [8.666, 5.339, 22.283], [8.722, 10.119, 20.015], [10.416, 6.453, 21.992], [1.664, 1.528, 23.806], [1.383, 1.156, 18.105], [7.286, 4.558, 17.844], [4.981, 2.614, 19.278], [10.496, 3.792, 19.672], [3.416, 7.925, 23.383], [5.165, 1.529, 23.808], [1.67, 10.48, 20.128], [8.651, 6.741, 16.09], [10.415, 1.202, 21.996], [2.46, 2.552, 16.809], [5.171, 2.674, 16.573], [5.166, 6.779, 23.808], [7.074, 3.541, 16.134], [6.915, 9.174, 21.799], [10.415, 3.926, 21.802], [7.289, 1.945, 18.942], [6.916, 8.701, 19.728], [8.798, 0.699, 17.998], [6.917, 7.924, 23.383], [8.662, 7.555, 19.942], [8.624, 4.784, 20.061], [5.161, 3.97, 23.757], [8.662, 3.971, 23.758], [10.312, 4.725, 17.94], [6.916, 1.202, 21.996], [5.043, 5.11, 20.177], [8.668, 6.778, 23.808], [5.166, 0.088, 22.283], [6.947, 7.399, 18.108], [1.784, 2.69, 19.406], [3.415, 3.925, 21.798], [3.435, 3.698, 19.709], [6.767, 3.706, 19.627], [1.664, 0.089, 22.281], [3.271, 5.066, 18.194], [5.165, 5.339, 22.284], [5.165, 9.219, 23.756], [8.664, 0.09, 22.283], [6.915, 3.924, 21.8], [10.338, 7.406, 18.104], [3.423, 9.514, 19.612], [1.664, 9.22, 23.754], [10.435, 1.447, 16.699], [1.937, 7.916, 19.947], [3.416, 9.174, 21.799], [10.416, 2.675, 23.384], [3.404, 6.629, 19.517], [1.665, 5.339, 22.284], [1.664, 6.779, 23.808], [6.957, 9.981, 18.137], [6.372, 5.03, 14.954], [1.088, 7.823, 10.202], [7.675, 1.634, 16.459], [8.944, 4.412, 11.547], [3.78, 1.706, 14.579], [6.86, 8.666, 16.338], [9.377, 1.273, 14.817], [1.696, 4.708, 16.724], [5.228, 10.426, 20.058], [5.324, 10.259, 16.207], [3.429, 0.439, 18.158], [2.197, 9.237, 15.818], [8.263, 5.674, 13.974], [3.857, 10.118, 14.568], [0.817, 1.103, 13.776], [0.886, 9.231, 12.498], [3.435, 4.32, 15.278], [10.431, 8.311, 16.149], [8.631, 3.604, 14.82], [4.582, 5.776, 13.981]]}, "structure_after_r2SCAN": {"cell_angstrom": [10.5, 10.5, 29.0], "elements": "O O Si O O O O O O O Si O O O Si Si O O Si Si O O Si Si O O Si O Si Si O Si Si Si Si Si O Si Si O Si O Si O O O O O Si O O O O O O Si O O O O O O O Si O O Si O O O O O Hf O O Hf O O O O O Hf Hf Hf O Hf O O O O Hf O O O Hf O O Hf Hf O O O O O O O Hf O O O Hf Hf Hf O O O O O O O O Hf O O O Hf Hf Hf O Hf O Hf O O Hf O O O O Hf Hf Hf O O O Dy O O O Y Dy Dy O O O O Dy Y O O O Dy O Dy", "tags": "01011101001011010000100101111100011100000000010100001111011111011111100021121221221111222221221111221121121221112112212122112112122221121122122111111111111111111111", "positions_angstrom": [[8.918, 8.432, 8.37], [2.875, 0.344, 11.954], [9.775, 1.052, 7.137], [7.638, 10.033, 10.11], [8.971, 9.914, 13.065], [5.34, 0.585, 10.918], [4.837, 8.443, 7.968], [9.692, 7.302, 13.373], [6.283, 1.078, 8.584], [0.777, 1.049, 6.549], [3.158, 7.41, 15.976], [5.702, 6.305, 5.54], [1.958, 1.755, 9.213], [5.03, 6.683, 9.994], [7.134, 6.383, 6.412], [1.316, 0.188, 12.353], [3.78, 4.45, 5.285], [2.109, 9.531, 5.424], [1.842, 8.138, 6.266], [5.511, 2.351, 7.939], [4.509, 7.301, 15.051], [2.535, 3.349, 7.239], [4.111, 5.93, 5.936], [7.899, 3.804, 10.373], [6.579, 3.515, 7.716], [9.617, 8.49, 10.887], [0.467, 1.646, 9.822], [1.171, 4.602, 11.968], [9.809, 8.68, 12.562], [8.326, 8.591, 9.896], [4.159, 5.885, 7.56], [8.142, 3.76, 7.438], [2.794, 3.078, 8.808], [3.922, 2.284, 15.4], [2.634, 5.037, 11.259], [10.495, 4.602, 10.85], [8.94, 2.442, 6.837], [2.239, 0.499, 6.122], [9.228, 8.556, 6.78], [8.087, 7.658, 6.01], [5.133, 6.892, 8.403], [8.111, 5.044, 6.413], [3.501, 2.99, 5.974], [4.367, 2.756, 9.007], [4.866, 2.257, 6.464], [0.443, 0.652, 11.057], [2.849, 6.98, 5.617], [6.623, 4.756, 10.444], [3.508, 9.333, 8.298], [3.264, 0.193, 7.404], [6.653, 6.576, 7.954], [2.259, 8.384, 7.835], [7.413, 7.383, 10.372], [3.895, 4.584, 12.073], [2.558, 6.642, 11.108], [4.133, 10.062, 11.303], [0.204, 7.961, 6.322], [2.5, 4.349, 9.743], [7.498, 2.229, 10.605], [6.436, 6.26, 12.537], [2.098, 6.225, 15.638], [4.625, 8.98, 12.336], [8.663, 4.085, 8.949], [6.717, 0.858, 10.13], [3.382, 9.484, 9.887], [0.069, 5.942, 9.98], [6.336, 6.293, 10.935], [0.054, 3.134, 10.16], [8.989, 9.297, 15.884], [9.102, 10.183, 6.528], [2.8, 1.732, 5.192], [9.939, 0.973, 8.757], [10.671, 7.361, 23.002], [3.596, 7.482, 17.546], [10.241, 1.428, 18.837], [7.17, 2.113, 23.004], [2.033, 4.607, 19.857], [1.924, 3.406, 23.376], [3.671, 0.638, 21.614], [5.146, 7.357, 19.558], [10.669, 8.612, 21.418], [3.671, 2.112, 23.002], [5.775, 0.47, 17.614], [10.704, 8.166, 19.335], [0.4, 9.387, 17.741], [8.924, 5.729, 17.881], [8.921, 0.967, 23.428], [3.671, 5.889, 21.616], [7.172, 5.888, 21.616], [8.919, 8.656, 23.376], [8.921, 4.776, 21.903], [8.979, 9.564, 19.652], [10.672, 5.89, 21.612], [1.92, 0.965, 23.426], [1.61, 0.62, 17.736], [7.503, 4.053, 17.526], [5.231, 2.093, 18.916], [10.749, 3.249, 19.312], [3.671, 7.362, 23.003], [5.42, 0.966, 23.428], [1.915, 9.944, 19.742], [8.883, 6.245, 15.769], [10.67, 0.639, 21.615], [2.654, 2.028, 16.424], [5.349, 2.207, 16.263], [5.421, 6.216, 23.428], [7.2, 3.092, 15.832], [7.17, 8.611, 21.419], [10.67, 3.363, 21.422], [7.548, 1.414, 18.707], [7.148, 8.146, 19.358], [9.029, 0.187, 17.732], [7.172, 7.361, 23.003], [8.912, 7.002, 19.577], [8.88, 4.257, 19.705], [5.417, 3.406, 23.376], [8.917, 3.408, 23.378], [10.526, 4.182, 17.584], [7.171, 0.639, 21.616], [5.276, 4.573, 19.801], [8.923, 6.215, 23.428], [5.421, -0.475, 21.903], [7.194, 6.874, 17.737], [2.035, 2.171, 18.995], [3.67, 3.362, 21.418], [3.678, 3.165, 19.327], [7.007, 3.18, 19.299], [1.92, -0.474, 21.901], [3.494, 4.548, 17.812], [5.42, 4.776, 21.904], [5.42, 8.656, 23.376], [8.919, -0.473, 21.903], [7.17, 3.361, 21.42], [10.598, 6.864, 17.724], [3.663, 8.989, 19.232], [1.919, 8.656, 23.374], [10.601, 0.982, 16.432], [2.166, 7.372, 19.612], [3.671, 8.61, 21.419], [10.671, 2.112, 23.004], [3.635, 6.093, 19.16], [1.92, 4.776, 21.904], [1.92, 6.216, 23.428], [7.194, 9.457, 17.81], [6.533, 4.632, 14.706], [1.168, 7.748, 10.184], [7.807, 1.188, 16.244], [8.954, 4.418, 11.523], [4.057, 1.24, 14.232], [7.106, 8.195, 15.996], [9.451, 0.938, 14.618], [1.895, 4.196, 16.373], [5.466, 9.889, 19.686], [5.613, 9.807, 15.872], [3.679, -0.086, 17.777], [2.345, 8.758, 15.521], [8.405, 5.314, 13.791], [4.08, 9.662, 14.364], [0.929, 0.895, 13.687], [0.966, 9.038, 12.365], [3.64, 3.824, 14.956], [10.627, 7.866, 15.804], [8.745, 3.181, 14.527], [4.722, 5.408, 13.852]]}, "notes_on_the_results": {"known_limit": "Where our DFT code holds a lanthanide's 4f shell in the core, it uses pslibrary's PAW files with an added f projector. That projector was set by agreement with VASP, so a repeat in VASP isn't wholly independent. "}, "run_times": ["melt and quench of 2 cells with the learned potential PET-MAD, 64 runs (164 atoms): 2,912 to 4,964 s each on 4 vCPUs (AMD EPYC, Intel Xeon).", "r²SCAN relaxation in our DFT code, 128 runs (164 atoms): 131 to 1,145 s each on 16 vCPUs (AMD EPYC, Intel Xeon).", "HSE06 single point in our DFT code, 4 runs (164 atoms): 548 to 1,209 s each on 16 vCPUs (AMD EPYC, Intel Xeon)."]}